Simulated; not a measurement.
{"material": "amorphous Ta₅₀Ti₃₀Bi₂₀ oxide", "nominal_atomic_percent": {"Bi": 6.35, "O": 68.25, "Ta": 15.87, "Ti": 9.52}, "how_its_cells_were_made": "The learned potential PET-MAD-S 1.6 cooled 6 melts of about 99 atoms (starting temperature 4100 to 4400 K) at 90 to 96 K/ps, with its pressure corrected to DFT's, to 45% of their starting temperature, and then to 300 K in a few ps. VASP, in r²SCAN+rVV10 without spin, then relaxed each glass's atoms and volume at 0 K. Springs kept the hot anions from pairing. So fast a quench leaves more disorder than a real glass has, and the composition may really crystallise or unmix.", "cell": "Number 4 of 6. One cell's values scatter about the glass's.", "atoms_in_the_cell": {"Bi": 6, "O": 69, "Ta": 16, "Ti": 10}, "structure": {"method": "A learned potential's quench, last relaxed in r²SCAN+rVV10 by our DFT code.", "cubic_cell_side_angstrom": 11.05, "positions_angstrom": {"Bi": [[2.3, 0.57, 7.89], [7.39, 3.12, 3.17], [8.27, 10.47, 0.62], [10.32, 5.14, 2.95], [2.37, 3.55, 6.02], [6.2, 7.27, 1.73]], "O": [[3.78, 8.71, 11.03], [5.57, 5.09, 7.7], [6.4, 6.91, 6.21], [1.58, 7.61, 7.61], [3.08, 5.41, 6.93], [2.16, 10.72, 9.81], [9.11, 1.88, 2.83], [4.56, 1.33, 9.08], [8.14, 6.71, 0.43], [6.9, 7.05, 3.69], [1.51, 3.0, 7.95], [10.21, 4.88, 10.5], [4.25, 2.83, 6.6], [0.88, 2.9, 10.71], [0.71, 7.12, 2.12], [1.79, 9.3, 1.42], [3.41, 2.26, 0.12], [3.7, 6.86, 2.12], [8.28, 2.93, 10.84], [4.08, 7.34, 8.53], [6.84, 0.74, 10.05], [3.83, 7.57, 5.46], [9.26, 9.21, 9.89], [10.24, 8.75, 7.48], [9.37, 0.42, 5.05], [5.21, 9.91, 8.57], [9.19, 6.67, 8.63], [8.16, 0.02, 7.54], [3.42, 4.8, 9.47], [6.77, 7.58, 8.71], [3.53, 5.23, 4.43], [8.61, 4.57, 1.82], [5.79, 4.44, 5.22], [9.48, 0.63, 9.83], [6.6, 0.7, 3.92], [6.18, 1.6, 1.58], [9.59, 9.1, 4.41], [4.61, 11.01, 0.65], [0.73, 5.55, 8.56], [5.62, 5.01, 2.17], [3.47, 2.99, 2.7], [0.03, 10.72, 2.96], [5.29, 6.52, 10.7], [8.91, 4.44, 4.39], [8.87, 6.89, 6.25], [5.65, 3.59, 10.79], [7.34, 5.16, 9.47], [9.74, 2.97, 8.39], [2.11, 0.74, 1.63], [9.65, 9.06, 1.52], [10.72, 2.62, 5.31], [10.49, 4.99, 6.58], [2.47, 9.91, 6.53], [1.94, 6.91, 10.41], [5.91, 0.88, 6.51], [0.5, 7.16, 5.48], [1.59, 0.97, 4.48], [6.81, 8.89, 10.76], [3.93, 10.56, 3.28], [7.7, 2.4, 5.55], [2.28, 4.75, 1.39], [9.53, 7.04, 3.39], [7.83, 4.38, 6.93], [0.2, 0.28, 7.8], [0.56, 2.66, 2.59], [7.27, 9.45, 5.38], [1.54, 9.02, 4.05], [6.83, 2.46, 8.24], [6.63, 9.69, 2.19]], "Ta": [[9.77, 10.38, 8.32], [10.81, 6.84, 7.23], [0.23, 3.75, 9.17], [2.27, 7.48, 1.08], [1.96, 2.79, 1.32], [8.15, 7.86, 4.78], [4.75, 5.87, 5.95], [3.84, 4.83, 2.63], [5.14, 8.43, 9.67], [5.18, 1.71, 10.95], [7.55, 6.09, 7.59], [2.15, 8.29, 5.78], [10.72, 8.69, 2.96], [5.29, 5.0, 9.66], [7.55, 0.29, 5.49], [10.61, 1.35, 3.84]], "Ti": [[8.21, 7.71, 9.97], [2.83, 10.51, 0.36], [8.35, 2.02, 9.36], [5.53, 11.04, 2.53], [8.56, 4.79, 11.01], [9.38, 3.68, 5.99], [2.54, 6.28, 8.74], [2.09, 10.8, 3.33], [5.98, 0.55, 8.32], [6.12, 3.06, 6.56]]}}, "density": {"method": "The volume that VASP's r²SCAN+rVV10 gave after the learned potential's quench.", "known_error": "It was 4% from the measured density (root mean square) in 45 oxide glasses and dense films.", "g_per_cm3": 7.05}, "thermal_conductivity": {"method": "Calculated by the harmonic theory of Allen and Feldman, in r²SCAN+rVV10 without spin, by our plane-wave PAW DFT code. That relaxed the cell's atoms again at its volume, to 0.003 eV/Å, and found its force constants by perturbation theory, at 500 eV and Γ. They were interpolated to 4×4×4 wavevectors, with the long-ranged forces of the Born charges. A mode's diffusivity sums its couplings to the others by the heat flux, and we gave that sum's delta function a Gaussian's standard deviation of 1.1 meV, which is four spacings of the lower half of the modes. The modes have Bose–Einstein statistics, and the structure is frozen at every temperature. Anharmonicity, the long free paths of sound waves, any electrons' heat and a film's interfaces are left out.", "known_error": "It usually reads low, and it failed its check on films. For about 55 bulk oxide glasses at room temperature, it gave a median 0.8 of the measured value, and 0.65 to 1.1 for eight in ten. About a quarter of those were measured as diffusivities, which we multiplied by our own heat capacities. For 19 oxide and nitride films the median was 0.8 too, but that range was 0.5 to 1.6, and it predicted the changes between one laboratory's films no better than assuming none. In–Zn and In–Ga–Zn oxides read 0.45 to 0.75, and no oxide of Hf or Zr could be checked. Other temperatures are nearly unchecked, and the cold values can be much lower still, as Si₃N₄'s was at 100 K.", "at_300_k_w_per_m_k": 0.701, "along_x_y_and_z_at_300_k_w_per_m_k": [0.719, 0.728, 0.656], "by_temperature_w_per_m_k": {"100 K": 0.343, "150 K": 0.474, "200 K": 0.573, "250 K": 0.646, "300 K": 0.701, "400 K": 0.772, "500 K": 0.813, "600 K": 0.839}}, "dielectric_response": {"method": "Perturbation theory in r²SCAN+rVV10 by our DFT code, on a shifted 2×2×2 mesh, with the ions' part from the harmonic modes at Γ. One soft mode can dominate that part in a cell.", "known_error": "These weren't themselves checked against measurements. In 356 oxide cells both constants were a median 2% above those of a method in VASP, whose static constant erred by about 25% against measured oxides. That one was 1.6 to 1.8 times too high for five of nine films with much La or Zr, and only 0.4 to 0.6 of the four highest measured constants, those of Nb₂O₅, SrTa₂O₆, LaLuO₃ and a bismuth borate.", "electronic_dielectric_constant": 4.86, "static_dielectric_constant": 29.0, "mean_born_charges_e": {"Bi": 4.64, "O": -2.58, "Ta": 6.23, "Ti": 5.07}}, "run_times": ["r²SCAN+rVV10 relaxation, perturbation theory with a field and Allen–Feldman sums in our DFT code (101 atoms): 581 s on 16 vCPUs (AMD EPYC)."]}